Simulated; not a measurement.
{"formula": "NbP2S8", "space_group": "P-4n2", "property": "surface energy and band edges", "of": {"face": "(1 0 1)", "terminations": ["2 S, with S at 0.27 Å, S at 0.73 Å, S at 0.83 Å, P (out of PS) at 1.13 Å and S at 1.59 Å beneath it as cut", "S (out of PS), with P at 1.65 Å beneath it as cut"]}, "method": {"name": "r²SCAN on a slab, with HSE06 for the band edges that are marked so", "program": "dft", "known_error": "In our tests on ten faces, ionisation energies were on average 0.4 eV off in HSE06 and 0.8 in r²SCAN, and up to 1.1 and 1.7 too low (MgO), and seven faces' affinities 0.3 and 0.4 eV off on average, and up to 0.9 and 1.2; the surface energy is untested."}, "notes": ["The band edges are the crystal's own, and leave out the face's states in the gap, which either side may hold.", "The cut isn't flat, but goes round some atoms.", "The cut breaks 2.3 P–S (2.13 Å) bonds per nm², for the two new faces together.", "The slab's two sides differ, so its energy and stress are their means, and any pair of numbers is in the order of the terminations.", "The slab is bare and stoichiometric. A learned potential (PET-OMat) chose its cut and starting positions, from which r²SCAN relaxed it, with its middle held. A reconstruction may have been missed.", "The remaining notes are on the crystal's structure and ground state.", "The gap in r²SCAN is typically 20 to 30% too narrow, by our tests."], "caution": "Some of these results are doubtful; see the notes after them.", "values": {"mean_surface_energy_J_per_m2": 0.16, "ionisation_energy_eV": [6.2, 5.8], "electron_affinity_eV": [4.41, 4.02], "ionisation_energy_hse06_eV": [6.63, 6.19], "electron_affinity_hse06_eV": [4.17, 3.73], "empty_surface_states_below_conduction_bottom_eV": 1.04, "mean_tensile_surface_stress_averaged_over_directions_N_per_m": -0.1, "outer_atoms_move_out_from_slab_middle_A": [{"S": {"least": -0.1, "greatest": 0.1}}, {"S": -0.19}]}, "structure": {"cell": {"a": 12.155, "c": 7.579}, "sites": [["Nb", "4f", 0.0832, 0.4168, 0.25], ["P", "8i", 0.075, 0.1737, 0.0746], ["S", "8i", 0.0095, 0.7762, 0.2863], ["S", "8i", 0.0214, 0.8537, 0.8456], ["S", "8i", 0.0582, 0.5591, 0.4868], ["S", "8i", 0.1843, 0.2874, 0.0089]], "relaxed_in": "r²SCAN", "starting_structure": "a measured one from the Crystallography Open Database", "slab": {"atoms": 132, "thickness_A": 19.3, "surface_cell": {"a": 12.16, "b": 14.32, "gamma": 90.0}}}, "ground_state": {"method": "r²SCAN", "program": "dft", "energy_above_hull_meV_per_atom": 0, "magnetic_order": "none"}, "notes_on_the_results": {"notes": ["Relaxing moves S atoms by up to 2.5 Å, so the values are of a face that has rearranged, and may no longer end as it was cut.", "Another cut of this face gives 0.16 J/m², as the mean of its two sides.", "The remaining notes are on the crystal's structure and ground state.", "Its volume ends 7% larger than in the measured structure from which it began, which is beyond the usual error."]}, "run_times": {"this_property": ["The learned potential PET-OMat, first guess at the structure, which DFT may not use (44 atoms): 10 s on 4 vCPUs (AMD EPYC).", "The learned potential PET-OMat, screening and relaxations of candidate slabs, 4 runs: from 3.2 min (at most 128 atoms, 1 face) to 10 min (at most 200 atoms, 7 faces) on 16 vCPUs, summing to 21 min.", "r²SCAN relaxation in a fixed cell, 10 runs (cell with vacuum): from 44 s (88 atoms, 4 k-points, 6 steps) to 3.3 min (132 atoms, 4 k-points, 9 steps) on 16 vCPUs (AMD EPYC), summing to 16 min.", "r²SCAN single point, 20 runs: from 15 s (88 atoms, 1 k-point, cell with vacuum) to 5.0 min (132 atoms, 20 k-points, cell with vacuum) on 16 vCPUs (AMD EPYC), summing to 25 min.", "r²SCAN single point, 3 runs: from 19 s to 22 s (both of those: 44 atoms, 16 k-points) on 4 vCPUs (AMD EPYC), summing to 63 s.", "r²SCAN single point with band energies, 4 runs (132 atoms, cell with vacuum): from 2.7 min (4 k-points, bands at 8 k-points) to 5.3 min (6 k-points, bands at 12 k-points) on 16 vCPUs (AMD EPYC), summing to 15 min.", "r²SCAN single point with band energies (44 atoms, 8 k-points, bands at 1 k-point): 14 s on 4 vCPUs (AMD EPYC).", "HSE06 single point with band energies (44 atoms, 4 k-points, bands at 1 k-point): 29 s on 32 vCPUs (AMD EPYC).", "HSE06 single point, 4 runs (88 atoms, cell with vacuum): from 61 s (1 k-point) to 7.2 min (4 k-points) on 16 vCPUs (AMD EPYC), summing to 16 min.", "Together these used 25 vCPU-hours.", "These runs were for 6 cuts of its faces together."]}}